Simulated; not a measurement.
{"property": "migration barrier, by several methods", "host": "AlN", "host_structure": "wurtzite", "defect": "interstitial Be", "charge": 2, "unpaired_electrons": 0, "definition": "The highest point of the lowest path that was found on which the guest can travel without end in at least one direction, counted from the defect's lowest form (a form is a relaxed local minimum), at a fixed charge and spin. As for diffusion in equilibrium, the path needn't pass through that form, though a guest that starts there has to get out of it first. The guest may take a host atom's site while that atom stays beside it (within 3.3 Å for the lowest form, unless the path has a lower one, and about 4.7 Å on the way, or 0.3 Å more in the larger cell). It leaves out the energy to form the defect, and any trapping at others. That path is r²SCAN's, for travel within the (0 0 1) plane. Only this charge was tried. It needn't be the stable one at a given Fermi level.", "in_every_method": "The structures are r²SCAN's, in fixed supercells on the host's r²SCAN lattice, and the other methods' values are at those. A method shares the doubts of those that it builds on. There is no zero-point, thermal or spin–orbit term, and the two functionals have no added dispersion term. The values are for supercells with no spin polarisation, and a state with opposite moments on two parts of the defect can be lower. A charged cell has a uniform background, and no correction, which would nearly cancel in a barrier.", "check_against_measurements": "Only the two functionals were set against measurements of anything like this defect. The search can miss a lower form or path, which no later method would mend, and a measured barrier can include trapping or be along a harder direction.", "methods": [{"method": "r²SCAN", "program": "dft", "how": "Plane-wave PAW DFT, on the host's r²SCAN lattice, with the supercell fixed and all atoms free. Forms were relaxed from many starts and joined by climbing-image elastic bands, in r²SCAN at 420 eV, in 96 sites with one mean-value k-point. The search then went on from its low forms and hops in 300 sites with the Γ point. In all it took 66 relaxations and 27 bands in r²SCAN. r²SCAN's barrier is from single points on the deciding structures, at 520 eV with one mean-value k-point. Those runs were made earlier, and aren't among the times below.", "known_error": "It missed 10 loosely measured barriers of interstitials, most in nitrides, by 0.43 eV on average (at worst 1.15 too low).", "doubts": ["Some of these results are doubtful; see the notes after them."], "barrier_eV": 0.94, "notes_on_the_results": {"doubts": ["The lowest form's or the saddle's largest moves, in the smaller cell and then in HSE06, add up to over 0.8 Å, so HSE06's value is less sure. That was in the earlier runs, in which HSE06 also relaxed the structures."]}}, {"method": "HSE06", "program": "dft", "how": "r²SCAN's value, plus the change from r²SCAN to HSE06 in self-consistent single points, in 96 sites at 520 eV with one mean-value k-point.", "known_error": "With its own structures it did about as well as r²SCAN on those.", "barrier_eV": 0.92}, {"method": "RPA+ on r²SCAN's orbitals", "program": "dft", "how": "r²SCAN's value, plus the change from r²SCAN to exact exchange with random-phase correlation and a local short-range correction, evaluated once on r²SCAN's orbitals. That is for the whole cell of 96 sites at 500 eV, without the cores' correlation, at the one k-point (½, ½, 0).", "known_error": "It wasn't checked on this sort of defect, and was no nearer than r²SCAN to other guests' measured barriers. Another k-point moved its change by up to 0.24 eV in a test with a small gap, and by 0.03 or less in four others.", "barrier_eV": 0.94, "each_run_with_its_scf": ["8.7 minutes on 32 vCPUs, with 16 GiB", "8.1 minutes on 32 vCPUs, with 16 GiB"]}, {"method": "RPA+ on HSE06's orbitals", "program": "dft", "how": "HSE06's value, plus the change from HSE06 to exact exchange with random-phase correlation and a local short-range correction, evaluated once on HSE06's orbitals. That is for the whole cell of 96 sites at 500 eV, without the cores' correlation, at the one k-point (½, ½, 0).", "known_error": "It wasn't checked on this sort of defect, and was no nearer than r²SCAN to other guests' measured barriers. Other k-points moved its change by up to 0.05 eV in five hops in Si and Ge.", "barrier_eV": 0.94, "each_run_with_its_scf": ["10.4 minutes on 32 vCPUs, with 21 GiB", "9.1 minutes on 32 vCPUs, with 21 GiB"]}, {"method": "CCSD(T) embedded in RPA+", "program": "dft", "how": "The value in RPA+ on HSE06's orbitals, plus the change when coupled cluster with singles, doubles and perturbative triples replaces it for 56 electrons on and around 1 Be, 7 N and 7 Al, in the same cell and at the same k-point. It keeps about 8 to 11 virtual natural orbitals for each occupied one, with an MP2 correction for more. The rest of the crystal stays in RPA+.", "known_error": "It wasn't checked on this sort of defect, and was no nearer than r²SCAN to other guests' measured barriers. A larger region or more virtual orbitals moved it by up to 0.03 eV in five simple closed-shell hops.", "barrier_eV": 0.94, "each_run_with_its_scf_and_rpa": ["31.2 minutes on 32 vCPUs, with 40 GiB", "30.7 minutes on 32 vCPUs, with 40 GiB"]}], "warnings_in_those_runs": {"correlation_precision": "With these settings, the correlated method runs partly below double precision."}, "structures": {"about": "r²SCAN's places in the smaller cell, in Å, of the atoms near the change, at the minimum and then at the saddle, where like atoms are paired by nearness. The saddle needn't lie beside the minimum, so the arrows needn't show a single hop, and an atom's periodic image may be nearer to the guest than the place that is shown. A star marks CCSD(T)'s region.", "unit_cell_ang": [[3.107, 0.0, 0.0], [-1.553, 2.69, 0.0], [0.0, 0.0, 4.978]], "supercell_ang": [[0.0, 0.0, 9.957], [0.0, 10.762, 0.0], [-9.32, 5.381, 0.0]], "atoms": ["Be* 0.00 0.00 0.00 → -1.30 -0.75 -0.55", "N* -1.55 -0.90 -2.16 → -1.51 -0.87 -2.11", "N* -1.42 0.82 0.31 → -1.54 0.73 0.28", "N* 0.00 -1.64 0.31 → -0.14 -1.70 0.28", "N* 1.42 0.82 0.31 → 1.56 0.90 0.33", "Al* -1.70 -0.98 1.04 → -1.65 -0.95 1.36", "N* -3.15 -1.82 0.33 → -3.02 -1.74 0.34", "Al* 0.00 -1.83 -1.68 → 0.14 -1.89 -1.73", "Al* -1.58 0.92 -1.68 → -1.56 1.07 -1.73", "Al* 1.70 -0.98 1.04 → 1.54 -0.88 0.92", "Al* 0.00 1.96 1.04 → 0.01 1.77 0.92", "Al* -3.12 -1.80 -1.58 → -3.17 -1.83 -1.60", "Al* 1.59 0.92 -1.68 → 1.58 0.91 -1.56", "N* 1.56 -0.90 -2.16 → 1.60 -0.88 -2.16", "N* 0.00 1.80 -2.16 → 0.04 1.83 -2.16"]}, "run_times": ["r²SCAN single point, in the DFT code, 2 runs (97 atoms): 9 to 12 s each on 16 vCPUs (AMD EPYC).", "HSE06 single point, in the DFT code, 2 runs (97 atoms): 28 to 34 s each on 16 vCPUs (AMD EPYC).", "RPA+ single point on r²SCAN's orbitals, in the DFT code, 2 runs (97 atoms): 490 to 523 s each on 32 vCPUs (AMD EPYC).", "RPA+ single point on HSE06's orbitals, in the DFT code, 2 runs (97 atoms): 546 to 626 s each on 32 vCPUs (AMD EPYC).", "CCSD(T) within RPA+ single point on HSE06's orbitals, in the DFT code, 2 runs (97 atoms): 1,842 to 1,875 s each on 32 vCPUs (AMD EPYC)."]}